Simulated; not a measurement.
{"formula": "K3SrF7", "space_group": "Cm", "property": "band gap", "method": {"name": "HSE06, without phonons or spin–orbit coupling", "program": "dft", "known_error": "We have no test on such magnets, and in our tests on 44 magnetic insulators of 3d metals HSE06 missed the measured gap by 0.7 eV on average."}, "notes": ["Coordinates of k are in the reciprocal axes of the conventional cell.", "The remaining notes are on the crystal's structure and ground state.", "r²SCAN can choose the wrong magnetic order, or give one to a crystal that really has none."], "structure": {"cell": {"a": 8.982, "b": 9.471, "c": 6.785, "beta": 131.61}, "sites": [["K", "2a", 0, 0, 0], ["K", "4b", 0.0046, 0.2801, 0.5736], ["Sr", "2a", 0.5733, 0, 0.1439], ["F", "2a", 0.3788, 0, 0.2622], ["F", "2a", 0.6575, 0, 0.8815], ["F", "2a", 0.9034, 0, 0.544], ["F", "4b", 0.0998, 0.2429, 0.262], ["F", "4b", 0.4, 0.2234, 0.8789]], "relaxed_in": "r²SCAN", "starting_structure": "a calculated one from the Alexandria database"}, "values": {"band_gap_eV": 2.68, "gap_type": "direct", "valence_top_at": "zone-boundary point k = (0, 0, 0.5)", "conduction_bottom_at": "zone-boundary point k = (0, 0, 0.5)", "least_direct_gap_eV": 2.68, "sizes_of_the_largest_moments_within_atomic_spheres_μB": {"F": 0.48}}, "ground_state": {"method": "r²SCAN", "program": "dft", "energy_above_hull_meV_per_atom": 82, "band_gap_eV": 0.86, "magnetic_order": "antiferromagnetic"}, "notes_on_the_results": {"notes": ["The valence bands are as high at Γ, to within 0.01 eV."]}, "run_times": {"this_property": ["HSE06 single point with band energies (11 atoms, 32 k-points, bands at 2 k-points, spin-polarised): 41 s on 16 vCPUs (Intel Xeon)."]}}